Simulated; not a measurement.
{"formula": "Cu3VSeS3", "space_group": "R3m", "property": "relaxed structure and formation energy", "method": {"name": "r²SCAN", "program": "dft", "known_error": "On compounds other than oxides and halides in our tests, it missed measured formation enthalpies by 0.06 eV per atom and volumes by 1.6% on average. Its competing phases and elements may have used any of our builds. Put on one zero, their energies agreed within 0.13 meV per atom in nine of ten, but about one magnetic run in fifty ended in another state."}, "notes": ["A learned potential took the relaxation's first steps, and DFT finished it. No distortion of lower symmetry was looked for, except any that an order of spins or orbitals brings, so the crystal may be unstable against one.", "The hull is built from a list of measured and predicted phases of these elements, in the same method. Most of those were relaxed by a learned potential and then loosely by DFT, which in a few left the potential's cell as it was.", "In our tests the cohesive energies of 22 transition metals missed by 0.4 eV per atom on average, and a compound carries its elements' errors in proportion.", "The formation energy is relative to fcc Cu, bcc V, trigonal Se and orthorhombic S₈.", "Our list of phases has no other structure of this formula, so none was compared.", "r²SCAN puts Cu's and Ag's filled d levels too high, so such a compound's gap is typically 0.6 to 1.1 eV too narrow, and can close."], "structure": {"cell": {"a": 7.747, "c": 9.223}, "sites": [["Cu", "9b", 0.1639, 0.8361, 0], ["V", "3a", 0, 0, 0.169], ["Se", "3a", 0, 0, 0.4227], ["S", "9b", 0.1788, 0.8212, 0.7544]], "relaxed_in": "r²SCAN", "before_relaxation": {"source": "a guess, made by putting other elements into another crystal's structure, and relaxing or resizing it with learned potentials", "space_group": "R3m", "cell": {"a": 7.755, "c": 9.191}, "sites": [["Cu", "9b", 0.1636, 0.8364, 0], ["V", "3a", 0, 0, 0.169], ["Se", "3a", 0, 0, 0.4235], ["S", "9b", 0.1789, 0.8211, 0.7536]]}}, "values": {"formation_energy_eV_per_atom": -0.684, "energy_above_hull_meV_per_atom": 0, "cohesive_energy_eV_per_atom": 4.15, "band_gap_eV": 1.11, "gap_is_direct": false, "least_direct_gap_eV": 1.47, "density_g_per_cm3": 4.33, "volume_Å3_per_atom": 19.97, "magnetic_order": "none", "dimensions_of_bonding": 3, "is_polar": true, "nearest_neighbours_Å": {"V–S": 2.2, "Cu–S": 2.27, "V–Se": 2.34}, "neighbours": {"Cu": "3 S (1 at 2.27 and 2 at 2.29 Å), 1 Se at 2.42 Å and 2 V at 2.70 and 2.73 Å [CuS₃Se tetrahedron, angles 103 to 113°]", "V": "3 S at 2.20 Å, 1 Se at 2.34 Å and 6 Cu (3 at 2.70 and 3 at 2.73 Å) [VS₃Se tetrahedron]", "Se": "1 V at 2.34 Å and 3 Cu at 2.42 Å", "S": "1 V at 2.20 Å and 3 Cu (1 at 2.27 and 2 at 2.29 Å)"}, "shortest_distances_of_other_pairs_Å": {"Cu–Cu": 3.8}, "lowest_mixture_of_other_formulas": [{"formula": "Cu3VS4", "space_group": "P-43m", "share_of_atoms": 0.5, "formation_energy_eV_per_atom": -0.718, "structure_is_from": "the Materials Project"}, {"formula": "Cu3VSe2S2", "space_group": "Cmm2", "share_of_atoms": 0.5, "formation_energy_eV_per_atom": -0.649, "structure_is_from": "the Materials Project"}], "energy_above_that_mixture_meV_per_atom": -1}, "notes_on_the_results": {"notes": ["Through its 1 Se and 3 S, Cu shares edges with 2 V, and corners with 8 Cu (Cu–S/Se–Cu 109 to 113°). Through its 1 Se and 3 S, V shares edges with 6 Cu.", "The relaxed crystal is itself among the listed phases, one built by analogy with a form of Cu₃VTe₃Se.", "No moments survive from a start with parallel spins.", "The band gap is indirect, from the zone-boundary point k = (0, 1, 0.5) to the zone-boundary point k = (0.5, 0, 0.5). The least direct gap lies at a point near k = (0.35, 0.65, 0.16). Here k is in the reciprocal axes of the conventional cell."]}, "run_times": {"relaxation_and_ground_state": ["The learned potential PET-OMat, first guess at the structure, which DFT may not use (8 atoms): 13 s on 4 vCPUs (AMD EPYC).", "r²SCAN single point, 2 runs (8 atoms): 10 s (54 k-points, spin-polarised) and 13 s (256 k-points) on 4 vCPUs (AMD EPYC).", "r²SCAN relaxation (8 atoms, 54 k-points, 5 steps): 15 s on 4 vCPUs (AMD EPYC).", "r²SCAN single point with band energies, 3 runs (8 atoms, 54 k-points): from 7 s (bands at 12 k-points) to 14 s (bands at 45 k-points) on 4 vCPUs (AMD EPYC), summing to 32 s.", "Together these used 5.5 vCPU-minutes."]}}